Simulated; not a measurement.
{"property": "migration barrier of a dopant or an impurity", "host": "SiO2", "host_structure": "α-quartz", "guest": "Au", "defect": "interstitial Au", "charge": -1, "unpaired_electrons": 0, "choice_of_charge": "A rough first look in r²SCAN tried the charges +3, +1 and −1. This one was taken as the lowest of those over part of the gap. It needn't be the stable one at a given Fermi level.", "definition": "The highest point of the lowest path that was found on which the guest can travel without end in at least one direction, counted from the defect's lowest form (a form is a relaxed local minimum), at a fixed charge and spin. As for diffusion in equilibrium, the path needn't pass through that form, though a guest that starts there has to get out of it first. The guest may take a host atom's site while that atom stays beside it (within 3.3 Å for the lowest form, unless the path has a lower one, and about 4.7 Å on the way, or 0.3 Å more in the larger cell). It leaves out the energy to form the defect, and any trapping at others.", "method": "Plane-wave PAW DFT in our DFT code, on the host's r²SCAN lattice, with the supercell fixed and all atoms free. Forms were relaxed from many starts and joined by climbing-image elastic bands, in r²SCAN at 420 eV, in 72 sites with one mean-value k-point. The search then went on from its low forms and hops in 243 sites with the Γ point. In all it took 120 relaxations and 87 bands in r²SCAN. r²SCAN's barrier is from single points on the deciding structures, at 520 eV with one mean-value k-point. HSE06's adds to each of those the change from r²SCAN to HSE06 in the 72-site cell, where both relaxed the forms and the bands. HSE06 had no search of its own. The barrier has no spin polarisation. Single points at 420 eV, with the searches' k-points, then tested the lowest form and the highest saddle against r²SCAN's triplet and, if that lay under 2.5 eV above, against a start with opposite spins. Warnings about magnetism can come from those. A charged cell has a uniform background, and no correction, which would nearly cancel in a barrier. There is no zero-point, thermal, spin–orbit or added dispersion term.", "known_errors": "Against measured barriers of interstitials, r²SCAN missed 13 in covalent semiconductors, mostly silicon, by 0.11 eV on average (at worst 0.75 too low); 5 of H, Li and He in TiO₂, SnO₂ and In₂O₃ by 0.42 eV on average (at worst 1.15 too low); and 10 loosely measured ones, most in nitrides, by 0.43 eV on average (at worst 1.15 too low). HSE06 did about as well. None was of a halogen or in HfO₂, ZrO₂ or Al₂O₃, and a measured barrier can include trapping or be along a harder direction. The search can miss a lower form or path. A second one, with other random starts and twice the effort, moved 3 of 97 barriers by over 0.1 eV. VASP, on the same structures, came within 0.02 eV of 18 r²SCAN barriers of closed-shell defects in hosts with a gap, on average, and 0.11 at worst.", "migration_barrier_eV": {"r2SCAN": 0.38, "HSE06": 0.41}, "r2SCAN_barrier_is_for_travel": "along [0 0 1]", "directions": {"about": "These are r²SCAN's as relaxed, and those by extent count from form A. Directions and planes are in the conventional cell, and stand for their equivalents, which together may span more dimensions than one path does. All but the lowest had a lighter search, and so are upper bounds.", "r2SCAN_barriers_by_extent_of_travel_eV": {"along [0 0 1]": 0.38, "in all three dimensions": 0.79}}, "path": {"about": "Structures and energies here are r²SCAN's as relaxed, before the final single points, and energies count from form A. A letter stands for all of a form's copies by symmetry, and a hop may be taken either way. Up to five of the lowest forms are listed, with those on the path. Other atoms than those named may lie well off their sites.", "forms": {"A": {"r2SCAN_energy_eV": 0.0, "is": "Au between the sites. Nearest to the guest are 1 Si at 2.27 Å and 4 O at 2.56 to 2.79 Å."}, "B": {"r2SCAN_energy_eV": 0.04, "is": "Au between the sites. Nearest to the guest are 1 Si at 2.28 Å, 1 O at 2.37 Å and 3 O at 2.71 to 2.75 Å."}, "C": {"r2SCAN_energy_eV": 0.17, "is": "Au between the sites. Nearest to the guest are 1 Si at 2.30 Å and 4 O at 2.64 to 2.80 Å."}}, "hops": [{"hop": 1, "between": ["A", "B"], "largest_moves": "Au by 1.7 Å and O by 1.0 Å", "r2SCAN_energies_along_it_eV": [0.0, 0.06, 0.16, 0.25, 0.38, 0.22, 0.07, 0.04], "is_the_highest": true}, {"hop": 2, "between": ["A", "B"], "largest_moves": "O by 0.8 Å and Au by 0.7 Å", "r2SCAN_energies_along_it_eV": [0.0, 0.03, 0.12, 0.18, 0.25, 0.34, 0.37, 0.16, 0.04, 0.05, 0.04]}], "a_sequence_of_hops_that_repeats": [1, 2], "at_the_highest_saddle": "Nearest to the guest are 2 Si at 2.35 to 2.54 Å and 5 O at 2.51 to 2.82 Å."}, "r2SCAN_as_relaxed_by_sites_in_the_supercell_eV": {"72": 0.49, "243": 0.38, "72, for the larger cell's form and saddle": 0.19}, "structures": {"about": "The cells are the host's r²SCAN ones. The atoms are those within 4.5 Å of the guest, in Å from it, as r²SCAN relaxed them. The saddle needn't lie beside the lowest form.", "space_group": "P3_221 (154)", "conventional_cell_ang": [[4.921, 0.0, 0.0], [-2.46, 4.262, 0.0], [0.0, 0.0, 5.416]], "supercell_ang": [[-7.381, 12.785, 0.0], [-7.381, -12.785, 0.0], [0.0, 8.523, 16.249]], "lowest_form": ["Au 0.00 0.00 0.00", "Si -1.10 1.98 0.02", "O 0.55 -2.20 -1.19", "O 1.72 -1.53 1.19", "O 0.26 2.61 -0.89", "O -2.34 1.18 0.95", "Si -0.97 -2.21 -1.79", "O -1.42 -0.86 -2.54", "Si 2.49 -0.21 1.79", "Si 1.58 -2.63 0.00", "O 1.53 0.86 2.53", "O -1.52 -0.71 2.82", "Si -2.70 -0.01 1.91", "O 1.46 1.00 -2.81", "O -2.00 -2.61 -0.62", "Si 1.45 2.37 -1.89", "O 3.33 0.48 0.61", "O -2.15 2.46 -1.17", "O -0.97 3.15 1.18", "O -3.47 -1.23 1.16", "O 2.91 2.44 -1.17", "O -0.88 -3.23 2.39", "O 1.03 -3.98 0.68", "O 3.33 -0.81 -2.38", "Si -3.47 -2.34 0.01", "Si -1.01 -2.07 3.51", "O 3.02 -2.84 -0.67", "Si 2.38 -0.11 -3.50", "Si 3.85 1.88 -0.01", "Si -2.42 -0.19 -3.61", "Si 1.46 2.05 3.61", "Si -3.53 2.08 -1.82"], "highest_saddle": ["Au 0.00 0.00 0.00", "Si -2.22 -0.20 -0.75", "O 2.25 1.12 -0.04", "Si -0.90 -2.13 1.04", "O -2.26 -1.42 0.43", "O -1.57 0.59 -2.16", "O 0.59 -1.98 1.82", "O 2.13 -1.23 -1.38", "O 0.93 1.69 2.26", "Si 3.07 -0.11 -0.71", "Si 1.96 2.22 1.12", "Si -0.74 1.88 -2.57", "O -3.10 1.02 -0.08", "O -0.55 2.96 -1.37", "O -1.60 2.35 1.74", "O -0.59 -3.32 -0.05", "Si -0.57 1.84 2.87", "O 0.75 1.56 -3.16", "O -1.07 0.44 3.51", "O 1.36 3.53 0.42", "O -3.30 -1.06 -1.71", "Si -3.07 2.10 1.10", "Si 1.91 -2.39 -2.49", "O 3.92 -0.76 0.48", "O -1.67 -2.81 2.36", "Si 1.69 -2.42 2.88", "O 0.88 -1.87 -3.63", "Si 0.38 4.11 -0.73", "O -1.59 -2.57 -3.12", "O 1.37 -3.73 -1.79", "O 4.01 0.46 -1.88", "Si 0.41 -4.38 -0.66"]}, "warnings_in_any_run_including_those_set_aside": {"cutoff_below_recommended": "The cutoff of 420 eV is below the recommended 500 eV.", "lost_moment": "An atom or the cell lost its initial magnetic moment.", "barrier_in_doubt": "The path is highest at an end point, so it has no barrier, to the accuracy of force_tolerance.", "neb_end_point": "The first end point is at least 0.255 eV higher than another geometry on the same side of the energy maximum, so the barrier from this end point is underestimated."}, "run_times": ["a first look at one charge, with several r²SCAN relaxations side by side, in our DFT code (73 atoms): 232 s on 16 vCPUs (AMD EPYC).", "a stretch of the search, which is many r²SCAN relaxations and elastic bands, in our DFT code, 3 runs (73 to 244 atoms): 843 to 6,613 s each on 16 vCPUs (AMD EPYC).", "r²SCAN single point, in our DFT code, 2 runs (73 atoms): 12 to 14 s each on 16 vCPUs (AMD EPYC).", "r²SCAN single point, at the higher cutoff and on the finer mesh, in our DFT code, 7 runs (244 atoms): 41 to 59 s each on 16 vCPUs (AMD EPYC).", "relaxations in r²SCAN and then in HSE06, in our DFT code, 3 runs (73 atoms): 55 to 67 s each on 16 vCPUs (AMD EPYC).", "elastic bands in r²SCAN and then in HSE06, with their ends' relaxations, in our DFT code, 4 runs (73 atoms): 265 to 549 s each on 16 vCPUs (AMD EPYC).", "HSE06 single point, in our DFT code (73 atoms): 34 s on 16 vCPUs (AMD EPYC).", "r²SCAN single points that test a closed shell against spin-polarised states, in our DFT code, 3 runs (73 to 244 atoms): 35 to 91 s each on 16 vCPUs (AMD EPYC)."]}